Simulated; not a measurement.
{"formula": "BaCaGaF7", "space_group": "P2/c", "property": "elastic stiffness", "method": {"name": "r²SCAN, from the stresses under strains of about 1% with the atoms relaxed, at 0 K", "program": "dft", "known_error": "In our tests of r²SCAN on semiconductors and insulators without moments, the bulk modulus was typically 6% from the measured one (167 crystals), and the shear modulus 4%, mostly too high (57)."}, "notes": ["The constants are the independent ones, in Voigt's notation, with x along a and y in the plane of a and b.", "The first three moduli are a polycrystal's, as Hill's means of Reuss's and Voigt's bounds, and they give the sound speeds and the Debye temperature. The hydrostatic bulk modulus is a single crystal's, in the limit of zero pressure. The minimum conductivity is Cahill's estimate of what vibrations alone would carry in the same solid fully disordered, at high temperature, and isn't the crystal's.", "An elastically stable crystal can still have unstable vibrations.", "The remaining notes are on the crystal's structure and ground state.", "The gap of a halide in r²SCAN is typically 25 to 35% too narrow, by our tests."], "values": {"bulk_modulus_GPa": 66.3, "shear_modulus_GPa": 28.4, "young_modulus_GPa": 74.6, "poisson_ratio": 0.31, "elastically_stable": true, "elastic_constants_GPa": {"C11": 102, "C12": 49.8, "C13": 43.1, "C22": 95.6, "C23": 41.4, "C33": 134, "C44": 22.7, "C55": 22.9, "C66": 37.8, "C15": -4.5, "C25": 6.1, "C35": -3.7, "C46": 2.3}, "density_g_per_cm3": 4.54, "hydrostatic_bulk_modulus_GPa": 65.9, "bulk_modulus_bounds_GPa": [65.9, 66.7], "shear_modulus_bounds_GPa": [27.0, 29.8], "universal_anisotropy_index": 0.54, "bulk_over_shear_modulus": 2.33, "young_moduli_along_x_y_z_GPa": [69.8, 64.4, 110], "linear_compressibilities_along_x_y_z_per_TPa": [5.23, 6.05, 3.9], "longitudinal_sound_speed_km_per_s": 4.79, "transverse_sound_speed_km_per_s": 2.5, "mean_sound_speed_km_per_s": 2.8, "debye_temperature_K": 347, "minimum_lattice_thermal_conductivity_W_per_m_K": 0.94}, "structure": {"cell": {"a": 5.4, "b": 5.417, "c": 19.563, "beta": 103.68}, "sites": [["Ba", "4g", 0.1806, 0.2389, 0.4318], ["Ca", "2e", 0, 0.676, 0.25], ["Ca", "2f", 0.5, 0.2061, 0.25], ["Ga", "4g", 0.3203, 0.2268, 0.6193], ["F", "4g", 0.004, 0.2834, 0.942], ["F", "4g", 0.1525, 0.0255, 0.6773], ["F", "4g", 0.2325, 0.3688, 0.309], ["F", "4g", 0.2537, 0.4936, 0.6751], ["F", "4g", 0.3405, 0.0562, 0.064], ["F", "4g", 0.3756, 0.1317, 0.8163], ["F", "4g", 0.4699, 0.4102, 0.5611]], "relaxed_in": "r²SCAN", "starting_structure": "a calculated one from the Materials Project"}, "ground_state": {"method": "r²SCAN", "program": "dft", "energy_above_hull_meV_per_atom": 0, "magnetic_order": "none"}, "run_times": {"this_property": ["r²SCAN relaxation in a fixed cell for the elastic constants, 9 runs (40 atoms, 32 k-points): from 20 s (2 steps) to 53 s (6 steps) on 16 vCPUs (AMD EPYC), summing to 5.4 min."]}}